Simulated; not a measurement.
{"formula": "ZrAuAl", "space_group": "P-6m2", "property": "Bader charges", "method": {"name": "r²SCAN, with Bader's analysis of the density", "program": "our DFT code", "known_error": "In our tests on over 100 crystals, our DFT code's and VASP's mean charges of an element differed by 0.01 e in the median, and by about 0.3 e at most, in perchlorates, where our DFT code's match a calculation with all the electrons."}, "notes": ["A Bader charge is not an oxidation state: in a salt it's usually smaller, and in an alloy it also counts how the atoms share the space.", "Our own script averages the atoms' charges, and gives any maximum of the density on a bond between two like atoms of a non-metal or metalloid to those atoms.", "Electrons between the atoms, as in an electride, count as an atom's unless the density has a maximum there.", "The values leave out spin–orbit coupling."], "caution": "The crystal's structure or ground state is in some doubt; see the notes after the results.", "structure": {"cell": {"a": 4.425, "c": 3.266}, "sites": [["Zr", "1a", 0, 0, 0], ["Au", "1d", "1/3", "2/3", 0.5], ["Al", "1f", "2/3", "1/3", 0.5]], "relaxed_in": "r²SCAN", "starting_structure": "a calculated one from the Open Quantum Materials Database"}, "values": {"mean_charges_e": {"Zr": 1.51, "Au": -2.56, "Al": 1.06}, "mean_basin_volumes_Å3": {"Zr": 15.1, "Au": 28.9, "Al": 11.5}}, "ground_state": {"method": "r²SCAN", "program": "our DFT code", "energy_above_hull_meV_per_atom": 8, "magnetic_order": "none"}, "notes_on_the_results": {"notes": ["The remaining notes are on the crystal's structure and ground state.", "The crystal lies 8 meV per atom above another structure of this formula, one from Alexandria in space group Pnma."]}, "run_times": {"this_property": ["Our DFT code, r²SCAN single point with Bader charges (3 atoms, 4,500 k-points): 18 s on 4 vCPUs (AMD EPYC)."]}}